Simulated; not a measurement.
{"formula": "Mg3MnSe4", "space_group": "P-43m", "property": "altermagnetism and spin splitting", "method": {"name": "r²SCAN+rVV10", "program": "dft", "known_error": "Its classing of a given order agreed with a second analysis for all 137 antiferromagnets in our tests, so it is as sure as the calculated order and structure."}, "notes": ["The remaining notes are on the crystal's structure and ground state.", "Without a U, the gap in r²SCAN+rVV10 of a compound with moments on an open d shell can be several times too narrow.", "r²SCAN+rVV10 can choose the wrong magnetic order, or give one to a crystal that really has none."], "values": {"is_altermagnet": false, "largest_spin_moment_within_a_sphere_μB": 4.32}, "structure": {"cell": {"a": 5.908}, "sites": [["Mg", "3c", 0, 0.5, 0.5], ["Mn", "1a", 0, 0, 0], ["Se", "4e", 0.2482, 0.2482, 0.2482]], "relaxed_in": "r²SCAN+rVV10", "starting_structure": "a calculated one, made by putting other elements into a structure from the Materials Project or the Crystallography Open Database and relaxing it with the learned potential PET-OMat"}, "ground_state": {"method": "r²SCAN+rVV10", "program": "dft", "energy_above_hull_meV_per_atom": 33, "magnetic_order": "antiferromagnetic"}, "notes_on_the_results": {"notes": ["In the calculated order, spins are opposed in 2/3 of the Mn–Mn pairs at 5.91 Å and in 2/3 at 8.36 Å. The real crystal's pattern can be another.", "It isn't an altermagnet, since a translation takes one spin's atoms to the other's, which makes the two spins' bands the same at every k-point. None of the orders that were searched is one."]}}